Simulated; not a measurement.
{"formula": "Sc2Mg3In", "space_group": "Fmmm", "property": "orbital make-up of the electronic states", "method": {"name": "r²SCAN, with Löwdin's projections of the states", "program": "our DFT code", "known_error": "In our tests on 61 crystals, our DFT code and VASP agreed within 0.05 eV on a centre and 1 point on a share nine times in ten, but another choice of orbitals often changes a share by 10 to 60% of itself, and typically moves a centre by 0.1 eV, or by 0.3 for an early metal's d and 0.7 for a metal's p."}, "notes": ["Our DFT code projects the states on free atoms' orbitals, made orthogonal by Löwdin's method, and our own script averages over energy, so counts and shares are approximate.", "A shell's centre is the mean energy of the middle 80% of its filled states, over all its element's atoms, and its marks are the means around their 10% and 90% points. Its count includes its share of the bonds, so a formally empty shell has one too.", "Energies are from the Fermi level, and states are counted down to −17 eV. A shell may have gaps between its marks, so its centre is a mean and needn't be a level. Weight in a distant band can pull a mark far out, and the centre too.", "Densities of states are of both spins, and are converged to about 5%, except beside narrow peaks and in dips. Those at the Fermi level are averaged over about 0.1 eV, so beside a steep edge they take in its tail.", "The rest of the states lies in shells that aren't named, such as most elements' outer s, or in no orbital, as between the atoms. Most metals' empty p shells aren't projected on, so their neighbours' counts and shares take in part of that weight.", "The d shell of Sc is wide enough to take in part of the neighbours' states, so its weight in the filled states and at the Fermi level can be too high.", "These states are calculated without spin–orbit coupling, which would split In 5p."], "caution": "The crystal's structure or ground state is in some doubt; see the notes after the results.", "values": {"filled_shells": {"Sc 3d": {"electrons_per_atom": 2.0, "centre_eV": -1.05, "lower_mark_eV": -3.2, "upper_mark_eV": -0.1}, "In 5s": {"electrons_per_atom": 1.5, "centre_eV": -5.79, "lower_mark_eV": -7.2, "upper_mark_eV": -2.6}, "In 5p": {"electrons_per_atom": 3.4, "centre_eV": -2.15, "lower_mark_eV": -4.3, "upper_mark_eV": -0.6}}, "states_at_the_fermi_level_per_eV_per_atom": 0.69, "mean_states_per_eV_per_atom_in_ranges_from_the_fermi_level": {"−1.5 to 0 eV": 0.67, "−0.3 to 0 eV": 0.72, "0 to 0.3 eV": 0.71, "0 to 1.5 eV": 0.83}, "shares_at_the_fermi_level_percent": {"Sc 3d": 64, "In 5p": 10, "the rest": 26}, "states_at_the_fermi_level_per_eV_per_atom_of_its_element": {"Sc 3d": 1.32, "In 5s": 0.012, "In 5p": 0.42}}, "structure": {"cell": {"a": 6.458, "b": 9.914, "c": 17.114}, "sites": [["Sc", "8f", 0.25, 0.25, 0.25], ["Sc", "8g", 0.2477, 0, 0], ["Mg", "8i", 0, 0, 0.3328], ["Mg", "16m", 0, 0.2489, 0.0829], ["In", "8i", 0, 0, 0.1654]], "relaxed_in": "r²SCAN", "starting_structure": "a calculated one from the Alexandria database"}, "ground_state": {"method": "r²SCAN", "program": "our DFT code", "energy_above_hull_meV_per_atom": 58, "magnetic_order": "ferromagnetic", "kind_of_order_is_decided_in_this_method": false}, "notes_on_the_results": {"notes": ["Within 1.5 eV of the Fermi level the density of states, per eV and atom and averaged over about 0.1 eV, is highest (1.38) at +1.40 eV. Within 1.5 eV of the Fermi level it is lowest (0.45) at +0.75 eV.", "The remaining notes are on the crystal's structure and ground state.", "The magnetic order is undecided, since the lowest states are too close to rank with confidence. DFT often gives a metal weak moments that the real one lacks, so this one's may not be real."]}, "run_times": {"this_property": ["Our DFT code, r²SCAN single point with density of states (12 atoms, 7×7×7 k-mesh, 13×13×13 k-mesh for the density of states, spin-polarised): 85 s on 16 vCPUs (AMD EPYC)."]}}